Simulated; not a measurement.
{"formula": "RbCuBeSe2", "space_group": "Cmme", "property": "spin–orbit splittings at the band edges", "method": {"name": "r²SCAN with spin–orbit coupling", "program": "dft", "known_error": "In our tests on 11 semiconductors with no atom heavier than tellurium, r²SCAN's split-off energies were typically 5% under the measured ones (in Carrier and Wei, arXiv:cond-mat/0403409), while its gaps are usually too narrow, and its spin splittings have had only one test against measurement (Sakano et al., arXiv:1205.3005)."}, "notes": ["The bands, and so the gap, were made self-consistent with spin–orbit coupling, with no atom moved.", "The crystal has an inversion, which with time reversal keeps every level twofold, so no band's spins are split.", "Coordinates of k are in the reciprocal axes of the conventional cell.", "The remaining notes are on the crystal's structure and ground state.", "r²SCAN puts Cu's and Ag's filled d levels too high, so such a compound's gap is typically 0.6 to 1.1 eV too narrow, and can close."], "values": {"r²SCAN_gap_without_the_coupling_eV": 2.05, "r²SCAN_gap_with_the_coupling_eV": 2.05, "valence_top_at": "Γ", "conduction_bottom_at": "zone-boundary point k = (0, 1, 0)", "valence_spin_splitting_meV": 0, "valence_spin_splitting_coefficient_α_eV_Å": 0, "conduction_spin_splitting_meV": 0, "conduction_spin_splitting_coefficient_α_eV_Å": 0}, "structure": {"cell": {"a": 5.67, "b": 13.519, "c": 6.225}, "sites": [["Rb", "4g", 0, 0.25, 0.2405], ["Cu", "4c", 0, 0, 0], ["Be", "4b", 0.25, 0, 0.5], ["Se", "8m", 0, 0.095, 0.6983]], "relaxed_in": "r²SCAN", "starting_structure": "a calculated one from the Alexandria database"}, "ground_state": {"method": "r²SCAN", "program": "dft", "energy_above_hull_meV_per_atom": 45, "magnetic_order": "none"}, "notes_on_the_results": {"notes": ["Without the coupling, neither edge is a threefold level that lies clear of the other bands, so no split-off energy is given."]}, "run_times": {"this_property": ["r²SCAN+SOC single point with band energies (10 atoms, 48 k-points, with a search for the band edges over many further k-points): 10 s on 16 vCPUs (Intel Xeon)."]}}